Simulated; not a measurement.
{"formula": "Ba3Ca5", "space_group": "P4mm", "property": "Bader charges", "method": {"name": "r²SCAN, with Bader's analysis of the density", "program": "our DFT code", "known_error": "In our tests on over 100 crystals, our DFT code's and VASP's mean charges of an element differed by 0.01 e in the median, and by about 0.3 e at most, in perchlorates, where our DFT code's match a calculation with all the electrons."}, "notes": ["Sites are numbered by element in the order of the structure's list, and are given only where an element's atoms differ by 0.05 e or more.", "A Bader charge is not an oxidation state: in a salt it's usually smaller, and in an alloy it also counts how the atoms share the space.", "Our own script averages the atoms' charges, and gives any maximum of the density on a bond between two like atoms of a non-metal or metalloid to those atoms.", "Electrons between the atoms, as in an electride, count as an atom's unless the density has a maximum there."], "caution": "The crystal's structure or ground state is in some doubt; see the notes after the results.", "values": {"mean_charges_e": {"Ba": 0.53, "Ca": -0.32}, "charges_of_unlike_sites_e": {"Ca1": -0.2, "Ca2": -0.18, "Ca3": -0.4, "Ca4": -0.4}, "mean_basin_volumes_Å3": {"Ba": 47.9, "Ca": 53.4}}, "structure": {"cell": {"a": 5.969, "c": 11.524}, "sites": [["Ba", "1a", 0, 0, 0], ["Ba", "2c", 0.5, 0, 0.2822], ["Ca", "1a", 0, 0, 0.5437], ["Ca", "1b", 0.5, 0.5, 0.5464], ["Ca", "1b", 0.5, 0.5, 0.9918], ["Ca", "2c", 0.5, 0, 0.7584]], "relaxed_in": "r²SCAN", "starting_structure": "a calculated one from the Alexandria database"}, "ground_state": {"method": "r²SCAN", "program": "our DFT code", "energy_above_hull_meV_per_atom": 39, "magnetic_order": "none", "kind_of_order_is_decided_in_this_method": false}, "notes_on_the_results": {"notes": ["The remaining notes are on the crystal's structure and ground state.", "A rougher run with a net moment of 1 μB held in the primitive cell lay 15.7 meV per atom lower, so a state with moments probably lies lower."]}, "run_times": {"this_property": ["Our DFT code, r²SCAN single point with Bader charges (8 atoms, 256 k-points): 33 s on 4 vCPUs (AMD EPYC)."]}}